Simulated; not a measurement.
{"material": "amorphous Zn₅₆In₂₄Si₂₀ oxide", "nominal_atomic_percent": {"In": 10.34, "O": 56.9, "Si": 8.62, "Zn": 24.14}, "how_its_cells_were_made": "The learned potential PET-MAD-S 1.6 cooled 6 melts of about 98 atoms (starting temperature 3500 to 3900 K) at 76 to 85 K/ps, with its pressure corrected to DFT's, to 45% of their starting temperature, and then to 300 K in a few ps. VASP, in r²SCAN+rVV10 without spin, then relaxed each glass's atoms and volume at 0 K. Springs kept the hot anions from pairing. So fast a quench leaves more disorder than a real glass has, and the composition may really crystallise or unmix.", "cell": "Number 4 of 6. One cell's values scatter about the glass's.", "atoms_in_the_cell": {"In": 10, "O": 54, "Si": 8, "Zn": 23}, "structure": {"method": "A learned potential's quench, last relaxed in r²SCAN+rVV10 by our DFT code.", "cubic_cell_side_angstrom": 10.561, "positions_angstrom": {"In": [[4.8, 7.29, 3.58], [9.65, 6.8, 1.26], [3.12, 8.91, 9.11], [1.95, 4.61, 6.69], [5.3, 4.48, 5.26], [0.54, 9.62, 1.25], [7.94, 2.38, 5.75], [3.16, 0.86, 1.53], [10.29, 3.75, 9.52], [8.43, 5.37, 6.8]], "O": [[0.35, 9.02, 4.92], [2.8, 7.9, 4.59], [9.13, 5.53, 2.91], [1.42, 0.75, 0.3], [4.56, 6.47, 5.66], [5.77, 7.41, 10.08], [7.38, 5.47, 0.53], [8.85, 6.99, 5.65], [1.7, 4.52, 8.8], [7.19, 5.77, 8.48], [9.46, 10.07, 10.04], [4.86, 4.42, 9.97], [8.56, 8.3, 2.42], [4.91, 1.19, 2.67], [6.24, 2.39, 4.51], [6.12, 9.92, 7.34], [1.62, 10.09, 8.45], [3.76, 3.71, 4.12], [8.83, 4.09, 4.94], [1.67, 2.64, 6.11], [6.93, 0.03, 0.13], [10.41, 7.52, 8.23], [6.44, 2.38, 9.16], [2.29, 0.95, 3.64], [6.68, 3.18, 2.01], [4.23, 10.19, 10.33], [2.82, 7.18, 10.12], [2.97, 2.93, 1.12], [8.89, 2.63, 0.13], [9.95, 0.29, 2.4], [0.01, 3.28, 3.05], [5.74, 8.63, 2.39], [0.75, 7.47, 2.4], [0.26, 1.78, 8.77], [6.42, 5.92, 3.88], [2.54, 9.4, 2.01], [0.0, 5.39, 0.12], [8.66, 9.09, 7.82], [9.82, 1.46, 5.25], [0.24, 8.12, 10.46], [5.22, 9.14, 4.91], [7.9, 9.91, 5.36], [8.14, 1.05, 7.42], [4.15, 0.68, 6.08], [0.66, 5.28, 4.71], [8.39, 7.62, 10.04], [3.82, 6.13, 2.04], [2.15, 6.67, 6.9], [9.74, 3.95, 7.53], [6.81, 3.99, 6.6], [4.05, 3.91, 6.98], [3.82, 8.7, 7.02], [2.94, 1.77, 8.95], [7.48, 0.75, 2.92]], "Si": [[7.16, 6.56, 9.87], [6.34, 1.9, 2.94], [1.55, 0.93, 9.25], [7.73, 10.1, 6.97], [9.99, 4.54, 3.91], [9.57, 8.57, 9.28], [3.31, 7.38, 6.07], [4.87, 9.82, 6.3]], "Zn": [[10.12, 8.21, 6.49], [3.33, 2.1, 7.1], [9.7, 2.11, 1.76], [6.61, 9.74, 3.71], [8.11, 7.18, 3.93], [3.92, 1.78, 4.38], [3.44, 4.22, 2.35], [5.75, 9.08, 0.56], [7.21, 4.99, 2.43], [4.42, 6.11, 0.07], [5.68, 4.04, 8.23], [2.44, 7.43, 1.53], [0.8, 7.16, 4.27], [10.49, 2.13, 6.93], [1.1, 6.4, 9.35], [2.04, 9.64, 3.98], [9.56, 10.32, 4.29], [6.89, 3.51, 0.08], [5.45, 0.94, 9.71], [3.1, 3.59, 9.85], [8.31, 1.07, 9.52], [8.23, 10.0, 1.43], [0.93, 2.11, 4.32]]}}, "density": {"method": "The volume that VASP's r²SCAN+rVV10 gave after the learned potential's quench.", "known_error": "It was 4% from the measured density (root mean square) in 45 oxide glasses and dense films.", "g_per_cm3": 5.27}, "thermal_conductivity": {"method": "Calculated by the harmonic theory of Allen and Feldman, in r²SCAN+rVV10 without spin, by our plane-wave PAW DFT code. That relaxed the cell's atoms again at its volume, to 0.003 eV/Å, and found its force constants by perturbation theory, at 500 eV and Γ. They were interpolated to 4×4×4 wavevectors, with the long-ranged forces of the Born charges. A mode's diffusivity sums its couplings to the others by the heat flux, and we gave that sum's delta function a Gaussian's standard deviation of 1.1 meV, which is four spacings of the lower half of the modes. The modes have Bose–Einstein statistics, and the structure is frozen at every temperature. Anharmonicity, the long free paths of sound waves, any electrons' heat and a film's interfaces are left out.", "known_error": "It usually reads low, and it failed its check on films. For about 55 bulk oxide glasses at room temperature, it gave a median 0.8 of the measured value, and 0.65 to 1.1 for eight in ten. About a quarter of those were measured as diffusivities, which we multiplied by our own heat capacities. For 19 oxide and nitride films the median was 0.8 too, but that range was 0.5 to 1.6, and it predicted the changes between one laboratory's films no better than assuming none. In–Zn and In–Ga–Zn oxides read 0.45 to 0.75, and no oxide of Hf or Zr could be checked. Other temperatures are nearly unchecked, and the cold values can be much lower still, as Si₃N₄'s was at 100 K.", "cautions": ["Some of these results are doubtful; see the notes after them."], "at_300_k_w_per_m_k": 0.727, "along_x_y_and_z_at_300_k_w_per_m_k": [0.677, 0.746, 0.758], "by_temperature_w_per_m_k": {"100 K": 0.439, "150 K": 0.559, "200 K": 0.637, "250 K": 0.69, "300 K": 0.727, "400 K": 0.772, "500 K": 0.797, "600 K": 0.812}, "notes_on_the_results": {"cautions": ["In this cell, some interpolated modes away from Γ are imaginary, and are left out."]}}, "dielectric_response": {"method": "Perturbation theory in r²SCAN+rVV10 by our DFT code, on a shifted 2×2×2 mesh, with the ions' part from the harmonic modes at Γ. One soft mode can dominate that part in a cell.", "known_error": "These weren't themselves checked against measurements. In 356 oxide cells both constants were a median 2% above those of a method in VASP, whose static constant erred by about 25% against measured oxides. That one was 1.6 to 1.8 times too high for five of nine films with much La or Zr, and only 0.4 to 0.6 of the four highest measured constants, those of Nb₂O₅, SrTa₂O₆, LaLuO₃ and a bismuth borate.", "electronic_dielectric_constant": 3.76, "static_dielectric_constant": 16.6, "mean_born_charges_e": {"In": 3.19, "O": -1.98, "Si": 3.31, "Zn": 2.1}}, "run_times": ["r²SCAN+rVV10 relaxation, perturbation theory with a field and Allen–Feldman sums in our DFT code (95 atoms): 543 s on 16 vCPUs (AMD EPYC)."]}